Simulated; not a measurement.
{"formula": "Ca3GaAl", "space_group": "Cmcm", "property": "optical response and colour of a metal", "method": {"name": "r²SCAN", "program": "dft", "known_error": "In our tests on 21 metals, its reflectance near 633 nm missed the measured one by 4 percentage points in the median, but by 19 to 28 in copper, TiN and AuAl₂, and in an earlier test by 38 in VN."}, "notes": ["The spectrum is that of independent particles, without local fields or spin–orbit coupling. The free electrons' damping isn't calculated, but taken as 0.1 eV. The transitions between bands are smeared by 0.1 eV, and their lifetimes, which would smooth peaks and dips, are left out.", "A reflectance is a flat surface's at normal incidence, and the colour is that of its mirror reflection in daylight. They and ε are means over polarisations. The film is free-standing and has that mean ε, and the sunlight is AM1.5G. The sphere is far smaller than the wavelength, and a value for a range is a mean over photon energy.", "The lowest plasmon is taken as the first energy at which ε₁ rises through zero with an ε₂ under 2, or under 5 if that zero is sharp. The strongest peak of energy loss can lie far higher. Over 8 eV ε₁ often grazes zero, so the plasmon can be many eV wide, and another zero could have counted. Its energy hasn't been tested against measurement."], "structure": {"cell": {"a": 5.213, "b": 20.966, "c": 5.205}, "sites": [["Ca", "4c", 0, 0.0745, 0.25], ["Ca", "4c", 0, 0.2498, 0.25], ["Ca", "4c", 0, 0.4248, 0.25], ["Ga", "4c", 0, 0.66, 0.25], ["Al", "4c", 0, 0.8396, 0.25]], "relaxed_in": "r²SCAN", "starting_structure": "a calculated one from the Alexandria database"}, "values": {"unscreened_plasma_energy_of_free_electrons_eV": 4.52, "polarisation_of_plasmon_and_onset": "none, as they are those of the mean ε", "lowest_plasmon_eV": 11.1, "interband_onset_eV": null, "reflectance_percent": {"450 nm": 50, "550 nm": 62, "633 nm": 65, "650 nm": 64}, "permittivity_at_633_nm": {"ε1": -9.0, "ε2": 12}, "interband_ε2": {"0.5 eV": 37, "0.75 eV": 30, "1 eV": 21, "1.25 eV": 22, "1.5 eV": 16, "2 eV": 11, "3 eV": 6.7, "5 eV": 4.2}, "plasmonic_quality_−ε1/ε2_at_633_nm": 0.78, "colour_CIELAB": {"L*": 82, "a*": 1, "b*": 10, "C*": 10}, "sunlight_absorbed_by_an_opaque_piece_percent": 35, "daylight_through_a_10_nm_film_percent": 41, "width_of_hyperbolic_range_eV": 0.0, "absorption_of_a_small_sphere_in_water_um2_per_um3": {"400 to 700 nm": 31, "700 to 1350 nm": 6.5}, "mean_interband_ε2_from_800_to_2500_nm": 24}, "ground_state": {"method": "r²SCAN", "program": "dft", "energy_above_hull_meV_per_atom": 81, "magnetic_order": "none"}, "notes_on_the_results": {"notes": ["With the transitions between bands, the lowest plasmon lies at 11.10 eV, where the mean ε₁ rises through zero and ε₂, with the free electrons' part, is 0.24.", "The mean ε₂ of the transitions between bands is already over 1 at 0.3 eV, the lowest energy that is looked at, so no onset is given. A clear window, in which it stays under 1 just above the plasmon, is looked for only where the plasmon lies under 5 eV.", "At 633 nm, depending on the polarisation, it reflects 62% along a, 69% along b and 62% along c, a contrast of 6 points by the unrounded values.", "The absorption of a small sphere of it in water has no strong, clear peak between 0.5 and 5 eV, but rises to 113 μm² per μm³ by 5 eV. The sphere's plasmon needs ε₁ near −3.5 and a small ε₂."]}, "run_times": {"this_property": ["r²SCAN single point with independent-particle optics (10 atoms, 280 k-points, 140-point k-mesh for the optics, 156 bands, k·p interpolation between the k-points): 2.4 min on 4 vCPUs (AMD EPYC)."]}}